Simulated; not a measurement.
{"formula": "FeNiPd14", "space_group": "Amm2", "property": "electric field gradients and quadrupole couplings", "method": {"name": "r²SCAN", "program": "our DFT code", "known_error": "In our tests on 74 crystals, none a known magnet or with a U, 83 quadrupole couplings lay typically 10% from the measured ones, but small ones can be far off, and in four salts with nearly degenerate d orbitals Fe's Mössbauer splittings were mostly 1.6 to 3 times too large."}, "notes": ["The gradients are for atoms at rest. Vzz is the tensor's principal value of largest size. A coupling is the size of eQVzz/h, for the isotope's tabulated quadrupole moment Q (Stone, IAEA, INDC(NDS)-0833, 2021). A site's number counts its element's sites in the structure's order.", "The gradient at Ni is less sure than the known error says. In our repeats of gradients over 0.3 × 10²¹ V/m² that passed our other checks, our DFT code's and VASP's sizes differed by over a quarter at 17 of 48 sites of Ni and 12 of 44 of Ir, against 4% of all others.", "The gradients are those of the magnetic state, whose order, uneven filling of the orbitals or slight distortion can give a site a gradient or an asymmetry that the structure's symmetry forbids. Where it makes a site's atoms differ, the largest is given. An NQR line leaves out the hyperfine field of that order, which would split it.", "The remaining notes are on the crystal's structure and ground state.", "r²SCAN puts the magnetic metals Cr, Fe and Co too low in energy beside many of their compounds, so one that has been made can seem unstable, most of all where that element is among its competing phases.", "r²SCAN can give a metal moments that are too large, or that the real one lacks, and can choose the wrong order."], "caution": "Some of these results are doubtful; see the notes after them.", "structure": {"cell": {"a": 8.954, "b": 5.516, "c": 9.485}, "sites": [["Fe", "2a", 0, 0, 0], ["Ni", "2a", 0, 0, 0.4889], ["Pd", "2b", 0.5, 0, 0.3392], ["Pd", "2b", 0.5, 0, 0.8385], ["Pd", "4c", 0.2474, 0, 0.168], ["Pd", "4c", 0.2485, 0, 0.668], ["Pd", "4d", 0, 0.2492, 0.7412], ["Pd", "4e", 0.5, 0.2498, 0.0874], ["Pd", "8f", 0.2363, 0.2496, 0.9215]], "relaxed_in": "r²SCAN", "starting_structure": "a calculated one from the Alexandria database"}, "values": {"sites": {"Fe": {"Vzz_1e21_V_per_m2": -2.97, "asymmetry": 0.12}, "Ni": {"Vzz_1e21_V_per_m2": -2.48, "asymmetry": 0.62, "Vzz_axis": "along b (towards a neighbouring Fe)", "isotope": "61Ni", "quadrupole_coupling_size_MHz": 9.71, "highest_NQR_line_MHz": 5.16}, "Pd1": {"Vzz_1e21_V_per_m2": -3.16, "asymmetry": 0.27, "isotope": "105Pd", "quadrupole_coupling_size_MHz": 50.5, "highest_NQR_line_MHz": 14.9}, "Pd2": {"Vzz_1e21_V_per_m2": -1.91, "asymmetry": 0.14, "isotope": "105Pd", "quadrupole_coupling_size_MHz": 30.5, "highest_NQR_line_MHz": 9.13}, "Pd3": {"Vzz_1e21_V_per_m2": null}, "Pd4": {"Vzz_1e21_V_per_m2": -0.56, "asymmetry": 0.63, "isotope": "105Pd", "quadrupole_coupling_size_MHz": 8.94, "highest_NQR_line_MHz": 2.52}, "Pd5": {"Vzz_1e21_V_per_m2": 1.72, "asymmetry": 0.67, "isotope": "105Pd", "quadrupole_coupling_size_MHz": 27.4, "highest_NQR_line_MHz": 7.66}, "Pd6": {"Vzz_1e21_V_per_m2": -1.18, "asymmetry": 0.52, "isotope": "105Pd", "quadrupole_coupling_size_MHz": 18.8, "highest_NQR_line_MHz": 5.39}, "Pd7": {"Vzz_1e21_V_per_m2": 2.73, "asymmetry": 0.31, "isotope": "105Pd", "quadrupole_coupling_size_MHz": 43.6, "highest_NQR_line_MHz": 12.8}}}, "ground_state": {"method": "r²SCAN", "program": "our DFT code", "energy_above_hull_meV_per_atom": 34, "magnetic_order": "ferromagnetic"}, "notes_on_the_results": {"notes": ["In 10²¹ V/m², Vzz comes out as +0.33 (asymmetry 0.39) at Pd3. That isn't given as a value, since it changes much with the k-points.", "By Löwdin's projections, Ni's d orbitals hold 8.64 electrons, and dxy + dx²−y² − (dxz + dyz)/2 − dz² is −0.11, with z along the axis of Vzz. These counts move charge from anions to cations, so they compare only between sites with like neighbours, and to about 0.03 electron. A positive imbalance makes Vzz more positive, but uneven p orbitals, which aren't counted, often outweigh it.", "The gradient at Pd1, Pd2, Pd4, Pd5, Pd6 and Pd7 is what is left of large parts that cancel. In our repeats of gradients over 0.3 × 10²¹ V/m² that passed our other checks, our DFT code's and VASP's sizes differed by over a quarter at 3 of 36 sites of Pd and 12 of 55 of Pt.", "At Fe, Pd1, Pd2, Pd4, Pd5, Pd6 and Pd7, a coarser mesh of k-points may change the gradient by up to a quarter, or by 0.04 × 10²¹ V/m² where it is small."]}, "run_times": {"this_property": ["Our DFT code, r²SCAN single point with electric field gradients, 2 runs (16 atoms, spin-polarised): 2.0 min (384 k-points) and 5.6 min (864 k-points) on 16 vCPUs.", "Our DFT code, r²SCAN single point (16 atoms, 1,008 k-points, spin-polarised): 4.0 min on 16 vCPUs (AMD EPYC).", "Together these used 3.1 vCPU-hours."]}}